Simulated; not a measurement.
{"material": "amorphous Ga₀.₇La₀.₃O₁.₂₉N₀.₁₄ on GaN", "family": "amorphous insulators on GaN and silicon carbide", "design": {"channel": "GaN", "host": "Ga", "guest": "La", "share": 0.3, "nitrogen": 0.1}, "what": "band alignment of amorphous Ga₀.₇La₀.₃O₁.₂₉N₀.₁₄ on GaN(0001)", "method": "The line-up is the mean of 10 stacks in r²SCAN, and the insulator's edges are the median of 6 vibrating cells in dielectric-dependent PBE0. All were quenched with the learned potential PET-MAD. The channel's edges are HSE06's, with spin–orbit coupling. The code is our DFT code, but for the channel's lattice and spin–orbit shift and the permittivity, which are VASP's. The interfaces are abrupt, with no interlayer. A stack has a gap if r²SCAN gives it over 0.3 eV at its one k-point. The others are averaged in, and the barriers are unsound if they are the majority. The optical permittivity is from r²SCAN in VASP.", "check_against_measurements": {"summary": "Barriers for holes were compared with 18 photoemission values from three groups, mostly of simple oxides on GaN. A change of insulator within one group's values was 0.63 eV off, against 1.03 eV for predicting no change, but among the metal oxides alone it was hardly better than predicting no change. Barriers for electrons failed the same check (1.6 eV off, no better than no change), and oxynitrides, the interface's own dipole and the other properties are unchecked.", "properties": {"barrier for holes": {"bar": "missed, with an error in a change of 0.63 eV, where 0.5 was allowed and predicting no change gives 1.03", "least_change_taken_as_resolved": "0.65 eV"}}, "failed": {"barrier for electrons": "an error in a change of 1.63 eV, against a bar of 0.50 and 1.60 for predicting no change"}}, "known_limit": "Against 12 measured cases on GaN and SiC, ten of this method's conduction edges were within about 0.8 eV, as often high as low. MgO's was about 3 eV too low, and that of an oxide of Al and Ti 1.5 eV too high. So a change in the barrier for electrons between insulators was no better than predicting none.", "caveats": ["By our own rule, a cell is partly crystallised if its cations' strongest Bragg peak is over half a perfect crystal's. Glassy ones have 0.15 to 0.4 of it, and some lie between.", "The hybrid's gaps of these glasses can miss those of real films by about 2 eV either way. Silica's is 9.9 eV against a measured 8.9 (Afanas'ev and Stesmans, 2000), and MgO's barriers on GaN are 2.3 eV for holes and 0.1 for electrons, against a measured 1.2 and 2.8 (Supardan and colleagues, 2019)."], "against_photoemission": "This very pair wasn't compared. In the check's Ga₂O₃ on GaN, the insulator's conduction edge over the channel's valence edge is 0.38 eV below one group's measured value, and the barrier for holes is within 0.1 eV of one group's measured value. Nitrogen moves the valence edge, and this design may miss by another amount.", "percent_of_stacks_with_a_gap": 100.0, "channel_gap_ev": 3.154, "values": {"electron_barrier_ev": 0.862, "hole_barrier_ev": 0.641, "insulator_gap_ev": 4.656, "density_g_cm3": 5.385, "optical_permittivity": 3.772}, "standard_errors_of_sampling": {"electron_barrier_ev": 0.08, "hole_barrier_ev": 0.103, "insulator_gap_ev": 0.063, "density_g_cm3": 0.059, "optical_permittivity": 0.048}, "partly_crystallised_but_counted_with_the_rest": {"stacks": "0 of 10", "cells_of_the_glass": "0 of 6"}, "definitions": "The barrier for holes is the channel's valence edge less the insulator's, and that for electrons is the insulator's conduction edge less the channel's. By our own rule, the glass's valence edge passes over one filled level for every 20 anions, which in oxides usually puts it 0.2 to 0.7 eV under the highest, and with nitrogen can put it further. Its conduction edge passes over up to as many empty levels that are spread over fewer than ten atoms.", "run_times": ["r²SCAN and HSE06 on the channel's crystal in our DFT code (4 atoms): 11 s on 16 vCPUs (Intel Xeon).", "melt, quench and vibrations of the glass with PET-MAD, 6 runs (114 atoms): 2,826 to 3,160 s each on 4 vCPUs (AMD EPYC).", "r²SCAN relaxation of the glass in our DFT code, 6 runs (114 atoms): 248 to 647 s each on 16 vCPUs (AMD EPYC, Intel Xeon).", "levels of the glass in our DFT code, once with HSE06 and twice with dielectric-dependent PBE0, 6 runs (114 atoms): 462 to 918 s each on 16 vCPUs (AMD EPYC, Intel Xeon).", "melt and quench of the insulator on the channel with PET-MAD, 10 runs (298 atoms): 1,394 to 3,611 s each on 16 vCPUs (AMD EPYC).", "r²SCAN relaxation of the stack in our DFT code, 10 runs (388 atoms): 368 to 933 s each on 16 vCPUs (AMD EPYC, Intel Xeon)."]}